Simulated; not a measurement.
{"material": "amorphous SiO₂/largely crystalline HfO₂ with an oxide layer of 75% Pb and 25% Cs", "family": "dipole layers between amorphous silica and largely crystalline hafnia", "design": {"dopant": "Cs", "codopant": "Pb", "share": 75}, "added_cations_1e14_per_cm2": {"Cs": 1.81, "Pb": 5.44}, "method": "Learned potentials made this structure. NEP89 quenched the two films, and PET-MAD relaxed them, and then, with every mass set to 25 u, melted the middle of the stack at 5000 K, held it at 3200 K for 4.5 ps, cooled it to 1400 K in 9 ps and then to 100 K, and relaxed it. r²SCAN at 500 eV (PAW, Γ point, dipole correction) then relaxed it for up to 12 steps, towards 0.12 eV/Å. Atoms tagged 0 stayed where the potentials put them, and those tagged 2 moved as one body. The undoped stacks' and crystalline oxides' values were calculated beforehand in the DFT code, with the same PAW files. A threshold shift is the vacuum step of a blank, which is the same stack with a layer of HfO₂, less this stack's.", "check_against_measurements": "This method missed its check: for six elements, differences between mean shifts were 0.32 V off, where 0.25 was allowed and predicting no change gives 0.44. That supports a large change's direction, and not its size. The other quantities are unchecked. No measured shift was compared for Cs. No measured shift was compared for Pb.", "limits": "There is no silicon channel, gate metal or fixed charge, and the layer was put at the interface by hand. The potentials have no explicit long-range electrostatics. PET-MAD's energies favour large dipoles more than r²SCAN's do, so it probably exaggerates differences between layers. The slab's free faces can set its gap. The melt's height is fixed by an assumed volume for each oxide, which the added thickness mostly repeats.", "note": "This is one small glass. Its step scatters from glass to glass by 0.6 to 1.2 V, depending on the layer, so only the mean of many is a prediction. A state's shares are as the DFT code divides it among the atoms, and another division would give other shares.", "zero_of_the_shifts": "The blank only adds HfO₂ to HfO₂, which should shift nothing, yet its vacuum step lies 0.26 ± 0.05 V from that of the stack with no layer, for an unknown cause. So the zero of these shifts is unsure by about that much, and those from the blank were mostly more negative than the measured ones.", "threshold_shift_of_all_cells_V": {"mean": -1.32, "standard_error": 0.08, "cells": 127, "mean_from_the_stack_with_no_layer": -1.052}, "r2SCAN": {"vacuum_step_hafnia_less_silica_eV": 0.35, "slab_gap_eV": 3.114, "highest_filled_state_shares": {"O": 0.73, "Si": 0.0, "Hf": 0.05, "Pb": 0.22, "Cs": 0.0}, "lowest_empty_state_shares": {"O": 0.41, "Si": 0.02, "Hf": 0.04, "Pb": 0.51, "Cs": 0.03}, "threshold_shift_V": -2.18, "largest_force_left_eV_per_angstrom": 0.06, "dopants": {"Cs": {"effective_coordination_number": 5.85, "oxygen_bond_angstrom": 3.29, "share_of_its_oxygens_on_Si": 0.69, "share_of_its_oxygens_on_Hf": 0.31}, "Pb": {"effective_coordination_number": 4.12, "oxygen_bond_angstrom": 2.382, "share_of_its_oxygens_on_Si": 0.21, "share_of_its_oxygens_on_Hf": 0.79}}, "Si_O_Si_bridges": 46, "oxygens_on_one_Si": 4, "O_O_bonds": 0}, "structure_from_the_learned_potentials": {"cell_angstrom": [10.5, 10.5, 30.0], "elements": "O O Si O O Si O O O O Si Si O Si O O Si Si Si O Si O O O Si Si O O O O Si Si O O O O Si O O O O O Si O Si Si O Si O O O O Si O O O O O O O O Si O Si Si Si O O Si O O O O O Hf O O O O O O Hf Hf Hf Hf O Hf Hf O O O O O O O Hf O Hf O O O O O O Hf O Hf Hf O O Hf O Hf O O O O O Hf Hf Hf O O Hf O O O Hf O O O Hf Hf O O Hf O O O O Hf Hf O O Pb O O Pb Pb Cs Pb O Cs O O Pb O Pb O", "tags": "100111001101111001110010100101000110100000010100001100010110011111110101211221212111122111112222212112211222112221221111111122221112212212112222111111111111111", "positions_angstrom": [[9.242, 3.93, 12.153], [4.109, 6.675, 7.496], [1.584, 4.051, 8.019], [9.084, 9.246, 12.231], [7.317, 5.433, 11.17], [9.487, 2.732, 11.076], [2.352, 7.379, 5.743], [8.678, 5.124, 7.636], [4.947, 0.196, 10.187], [8.842, 3.295, 9.713], [1.629, 8.667, 6.463], [8.526, 5.456, 12.25], [2.41, 8.364, 15.167], [1.788, 8.696, 9.676], [3.11, 6.997, 12.983], [1.655, 8.47, 8.09], [7.398, 9.168, 8.552], [1.863, 7.346, 14.054], [8.147, 10.316, 11.442], [2.78, 3.418, 12.099], [3.836, 0.393, 6.321], [2.869, 3.189, 7.551], [1.206, 5.995, 14.623], [0.127, 3.354, 7.855], [2.033, 3.079, 10.696], [7.943, 5.652, 6.272], [7.91, 9.407, 5.452], [0.378, 8.519, 10.453], [6.96, 10.434, 7.632], [2.884, 7.76, 10.413], [5.672, 6.67, 7.916], [6.789, 10.482, 6.011], [5.194, 10.15, 5.771], [2.322, 10.21, 9.854], [5.019, 6.596, 11.199], [5.534, 3.272, 6.677], [10.211, 8.089, 11.874], [0.074, 8.82, 5.976], [6.182, 8.06, 8.612], [6.534, 6.389, 6.585], [7.602, 4.289, 5.4], [2.514, 9.981, 6.069], [3.943, 3.288, 6.322], [4.441, 9.116, 12.184], [9.007, 8.393, 6.178], [3.861, 7.622, 11.701], [3.984, 0.674, 7.926], [2.973, 6.073, 6.49], [8.116, 2.613, 7.303], [3.692, 1.853, 5.567], [8.797, 1.308, 11.474], [1.776, 4.282, 9.643], [9.042, 3.619, 8.151], [3.614, 4.779, 5.668], [7.008, 1.477, 5.367], [5.182, 3.9, 11.118], [8.846, 6.849, 5.625], [0.584, 2.416, 11.048], [8.217, 5.658, 13.792], [8.65, 8.45, 7.776], [5.913, 5.393, 8.884], [3.568, 0.655, 9.455], [6.715, 10.399, 12.222], [5.153, 0.043, 11.778], [4.394, 3.129, 12.36], [5.826, 5.313, 10.569], [9.559, 6.619, 11.713], [4.807, 3.644, 13.805], [7.038, 2.917, 6.137], [7.872, 9.726, 9.975], [1.665, 5.462, 7.241], [3.073, 2.077, 9.992], [0.484, 6.011, 24.627], [6.999, 8.6, 19.6], [10.328, 4.334, 20.141], [8.124, 7.753, 22.618], [5.404, 0.757, 22.813], [9.412, 9.467, 21.011], [8.168, 2.501, 24.572], [5.267, 8.967, 17.732], [0.478, 2.512, 24.632], [1.665, 2.862, 17.896], [8.768, 7.687, 20.184], [5.139, 7.643, 19.397], [2.009, 7.884, 20.519], [0.477, 9.514, 24.633], [6.876, 4.252, 24.2], [6.674, 10.423, 18.218], [9.708, 2.489, 21.046], [0.206, 7.894, 19.466], [5.416, 0.931, 19.403], [8.564, 6.463, 18.402], [8.124, 4.25, 22.614], [8.168, 9.498, 24.578], [5.403, 4.257, 22.81], [1.626, 7.763, 24.204], [0.153, 0.759, 22.816], [3.424, 0.681, 20.45], [2.874, 7.768, 22.617], [4.047, 2.584, 21.004], [3.08, 2.786, 16.384], [8.124, 0.749, 22.62], [5.403, 7.76, 22.812], [3.012, 1.354, 18.584], [4.694, 2.527, 17.964], [0.151, 7.762, 22.817], [4.288, 2.508, 23.099], [6.874, 7.753, 24.203], [0.543, 4.626, 18.21], [8.073, 0.58, 16.759], [1.624, 0.762, 24.207], [8.173, 5.997, 24.573], [9.539, 2.506, 23.101], [4.592, 1.448, 12.415], [5.727, 2.505, 24.627], [2.919, 9.514, 24.577], [1.509, 3.174, 20.121], [1.593, 10.125, 20.441], [3.104, 4.467, 20.462], [9.115, 2.079, 17.559], [10.247, 0.663, 20.346], [5.842, 6.232, 18.306], [4.252, 6.195, 20.836], [7.204, 4.78, 17.953], [2.875, 4.26, 22.614], [2.924, 6.012, 24.568], [2.922, 2.515, 24.575], [9.541, 6.006, 23.1], [1.554, 5.842, 20.576], [3.379, 4.1, 18.526], [9.333, 5.937, 20.998], [9.537, 9.509, 23.104], [6.873, 0.752, 24.204], [8.316, 0.851, 19.287], [5.731, 6.006, 24.624], [4.291, 6.009, 23.095], [4.136, 9.337, 20.894], [0.153, 4.257, 22.816], [8.251, 3.682, 16.46], [3.071, 7.843, 18.856], [1.629, 4.26, 24.202], [4.287, 9.509, 23.102], [5.726, 9.505, 24.63], [2.874, 0.766, 22.62], [7.048, 2.361, 20.733], [0.245, 2.513, 16.382], [0.28, 1.367, 18.562], [3.143, 9.456, 17.134], [10.041, 4.315, 14.81], [6.903, 8.094, 14.903], [6.604, 2.388, 15.174], [5.56, 1.101, 16.813], [1.571, 0.769, 14.184], [8.697, 3.662, 19.009], [5.673, 3.919, 16.574], [3.803, 4.753, 15.585], [0.772, 8.174, 13.086], [0.139, 6.721, 17.519], [6.108, 3.528, 19.031]]}, "structure_after_r2SCAN": {"cell_angstrom": [10.5, 10.5, 30.0], "elements": "O O Si O O Si O O O O Si Si O Si O O Si Si Si O Si O O O Si Si O O O O Si Si O O O O Si O O O O O Si O Si Si O Si O O O O Si O O O O O O O O Si O Si Si Si O O Si O O O O O Hf O O O O O O Hf Hf Hf Hf O Hf Hf O O O O O O O Hf O Hf O O O O O O Hf O Hf Hf O O Hf O Hf O O O O O Hf Hf Hf O O Hf O O O Hf O O O Hf Hf O O Hf O O O O Hf Hf O O Pb O O Pb Pb Cs Pb O Cs O O Pb O Pb O", "tags": "100111001101111001110010100101000110100000010100001100010110011111110101211221212111122111112222212112211222112221221111111122221112212212112222111111111111111", "positions_angstrom": [[9.218, 3.926, 12.126], [4.109, 6.675, 7.496], [1.584, 4.051, 8.019], [9.112, 9.226, 12.196], [7.354, 5.444, 11.114], [9.495, 2.733, 11.072], [2.352, 7.379, 5.743], [8.678, 5.124, 7.636], [4.96, 0.222, 10.169], [8.847, 3.274, 9.699], [1.629, 8.667, 6.463], [8.532, 5.465, 12.229], [2.576, 8.521, 15.006], [1.818, 8.706, 9.672], [3.157, 7.006, 12.898], [1.655, 8.47, 8.09], [7.398, 9.168, 8.552], [1.98, 7.426, 14.006], [8.177, 10.306, 11.435], [2.825, 3.454, 12.078], [3.836, 0.393, 6.321], [2.869, 3.189, 7.551], [1.399, 6.092, 14.685], [0.127, 3.354, 7.855], [2.05, 3.107, 10.696], [7.943, 5.652, 6.272], [7.91, 9.407, 5.452], [0.42, 8.497, 10.443], [6.96, 10.434, 7.632], [2.963, 7.789, 10.344], [5.672, 6.67, 7.916], [6.789, 10.482, 6.011], [5.194, 10.15, 5.771], [2.321, 10.231, 9.848], [5.077, 6.616, 11.169], [5.534, 3.272, 6.677], [10.243, 8.066, 11.863], [0.074, 8.82, 5.976], [6.182, 8.06, 8.612], [6.534, 6.389, 6.585], [7.602, 4.289, 5.4], [2.514, 9.981, 6.069], [3.943, 3.288, 6.322], [4.473, 9.142, 12.149], [9.007, 8.393, 6.178], [3.922, 7.648, 11.647], [3.984, 0.674, 7.926], [2.973, 6.073, 6.49], [8.116, 2.613, 7.303], [3.692, 1.853, 5.567], [8.836, 1.291, 11.442], [1.786, 4.303, 9.633], [9.042, 3.619, 8.151], [3.614, 4.779, 5.668], [7.008, 1.477, 5.367], [5.198, 3.894, 11.022], [8.846, 6.849, 5.625], [0.601, 2.451, 11.052], [8.2, 5.697, 13.748], [8.65, 8.45, 7.776], [5.913, 5.393, 8.884], [3.572, 0.671, 9.459], [6.742, 10.417, 12.194], [5.183, 0.073, 11.761], [4.448, 3.167, 12.311], [5.857, 5.316, 10.553], [9.604, 6.595, 11.677], [4.956, 3.748, 13.683], [7.038, 2.917, 6.137], [7.882, 9.723, 9.964], [1.665, 5.462, 7.241], [3.065, 2.092, 9.974], [0.815, 6.197, 24.321], [7.294, 8.778, 19.29], [10.635, 4.522, 19.854], [8.455, 7.938, 22.313], [5.734, 0.943, 22.508], [9.719, 9.65, 20.71], [8.499, 2.686, 24.267], [5.502, 9.189, 17.474], [0.809, 2.697, 24.326], [1.959, 3.027, 17.619], [9.08, 7.868, 19.898], [5.438, 7.812, 19.097], [2.304, 8.058, 20.252], [0.808, 9.7, 24.328], [7.207, 4.438, 23.894], [6.973, 10.586, 17.962], [10.045, 2.673, 20.746], [0.516, 8.072, 19.202], [5.735, 1.124, 19.14], [8.843, 6.636, 18.136], [8.455, 4.436, 22.309], [8.499, 9.683, 24.273], [5.734, 4.443, 22.504], [1.957, 7.948, 23.899], [0.484, 0.945, 22.51], [3.75, 0.857, 20.174], [3.205, 7.954, 22.312], [4.365, 2.774, 20.689], [3.362, 2.952, 16.124], [8.455, 0.935, 22.314], [5.734, 7.946, 22.506], [3.32, 1.537, 18.316], [5.014, 2.712, 17.741], [0.482, 7.948, 22.512], [4.619, 2.694, 22.794], [7.205, 7.938, 23.897], [0.824, 4.8, 17.904], [8.385, 0.701, 16.518], [1.955, 0.948, 23.902], [8.504, 6.182, 24.268], [9.87, 2.692, 22.796], [4.618, 1.48, 12.382], [6.058, 2.691, 24.321], [3.25, 9.699, 24.272], [1.827, 3.365, 19.809], [1.913, 10.307, 20.139], [3.423, 4.65, 20.168], [9.389, 2.213, 17.323], [10.563, 0.839, 20.073], [6.122, 6.452, 17.915], [4.597, 6.37, 20.521], [7.498, 4.966, 17.691], [3.206, 4.446, 22.308], [3.256, 6.198, 24.263], [3.253, 2.701, 24.27], [9.872, 6.192, 22.795], [1.877, 6.021, 20.29], [3.678, 4.298, 18.214], [9.66, 6.128, 20.7], [9.868, 9.695, 22.799], [7.204, 0.938, 23.899], [8.606, 1.048, 19.032], [6.062, 6.192, 24.318], [4.622, 6.195, 22.79], [4.457, 9.509, 20.582], [0.484, 4.443, 22.51], [8.533, 3.808, 16.228], [3.357, 7.993, 18.582], [1.96, 4.445, 23.897], [4.618, 9.695, 22.797], [6.057, 9.691, 24.325], [3.205, 0.952, 22.315], [7.381, 2.574, 20.481], [0.515, 2.655, 16.108], [0.58, 1.524, 18.278], [3.34, 9.651, 16.968], [10.284, 4.368, 14.663], [6.717, 7.95, 14.896], [6.871, 2.573, 14.9], [5.89, 1.32, 16.563], [1.682, 0.83, 14.026], [8.983, 3.844, 18.758], [5.982, 4.089, 16.332], [4.066, 4.955, 15.489], [0.81, 8.164, 13.061], [0.437, 6.916, 17.227], [6.382, 3.781, 18.815]]}, "run_times": ["melt and quench of 2 cells with the learned potential PET-MAD, 64 runs (159 atoms): 3,173 to 6,071 s each on 4 vCPUs (AMD EPYC).", "r²SCAN relaxation, 127 runs (159 atoms): 117 to 1,198 s each on 16 vCPUs (AMD EPYC, Intel Xeon).", "HSE06 single point, 4 runs (159 atoms): 474 to 796 s each on 16 vCPUs (AMD EPYC, Intel Xeon)."]}